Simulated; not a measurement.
{"formula": "GdRuSi", "space_group": "P4/nmm", "property": "optical response and colour of a metal", "method": {"name": "r²SCAN", "program": "dft", "known_error": "In our tests on 21 metals, its reflectance near 633 nm missed the measured one by 4 percentage points in the median, but by 19 to 28 in copper, TiN and AuAl₂, and in an earlier test by 38 in VN."}, "notes": ["The spectrum is that of independent particles, without local fields or spin–orbit coupling. The free electrons' damping isn't calculated, but taken as 0.1 eV. The transitions between bands are smeared by 0.1 eV, and their lifetimes, which would smooth peaks and dips, are left out.", "A reflectance is a flat surface's at normal incidence, and the colour is that of its mirror reflection in daylight. They and ε are means over polarisations. The film is free-standing and has that mean ε, and the sunlight is AM1.5G. The sphere is far smaller than the wavelength, and a value for a range is a mean over photon energy. The dip is the lowest clear local minimum from 390 to 750 nm, and its place is only rough.", "These are the figures of the magnetic order that is given, and can change much with that order. The plasma energy and colour can be far off if the moments are false. r²SCAN misplaces the f levels of Gd, so the transitions from or to them are unreliable.", "The lowest plasmon is taken as the first energy at which ε₁ rises through zero with an ε₂ under 2, or under 5 if that zero is sharp. The strongest peak of energy loss can lie far higher. Over 8 eV ε₁ often grazes zero, so the plasmon can be many eV wide, and another zero could have counted. Its energy hasn't been tested against measurement.", "The remaining notes are on the crystal's structure and ground state.", "r²SCAN can choose the wrong magnetic order in a metal."], "caution": "The crystal's structure or ground state is in some doubt; see the notes after the results.", "values": {"unscreened_plasma_energy_of_free_electrons_eV": 3.38, "least_unscreened_plasma_energy_over_polarisations_eV": 3.09, "polarisation_of_plasmon_and_onset": "across c", "lowest_plasmon_eV": 16.96, "interband_onset_eV": null, "reflectance_percent": {"450 nm": 38, "550 nm": 45, "633 nm": 44, "650 nm": 44}, "permittivity_at_633_nm": {"ε1": 4.8, "ε2": 15}, "dip_in_reflectance": {"wavelength_nm": 400, "reflectance_percent": 36}, "interband_ε2": {"0.5 eV": 27, "0.75 eV": 29, "1 eV": 23, "1.25 eV": 21, "1.5 eV": 17, "2 eV": 15, "3 eV": 9.3, "5 eV": 9.7}, "colour_CIELAB": {"L*": 73, "a*": -3, "b*": 6, "C*": 6}, "sunlight_absorbed_by_an_opaque_piece_percent": 51, "daylight_through_a_10_nm_film_percent": 30, "width_of_hyperbolic_range_eV": 0.0, "absorption_of_a_small_sphere_in_water_um2_per_um3": {"400 to 700 nm": 17, "700 to 1350 nm": 6.7}, "mean_interband_ε2_from_800_to_2500_nm": 23}, "structure": {"origin_choice": 2, "cell": {"a": 4.185, "c": 6.72}, "sites": [["Gd", "2c", 0.25, 0.25, 0.3225], ["Ru", "2a", 0.75, 0.25, 0], ["Si", "2c", 0.25, 0.25, 0.8212]], "relaxed_in": "r²SCAN", "starting_structure": "a measured one from the Crystallography Open Database"}, "ground_state": {"method": "r²SCAN", "program": "dft", "energy_above_hull_meV_per_atom": 0, "magnetic_order": "ferromagnetic"}, "notes_on_the_results": {"notes": ["The free electrons' plasma energy is 3.38 eV (3.5 across c and 3.1 along c). The plasmon is given for light polarised across c, where the crystal conducts best. That polarisation's ε₁ first rises through zero at 0.81 eV, but with an ε₂ of 17 that is too damped to count as a plasmon. The lowest zero that is sharp, or has little loss, is the plasmon at 16.96 eV.", "For light polarised across c, the ε₂ of the transitions between bands is already over 1 at 0.3 eV, the lowest energy that is looked at, so no onset is given. A clear window, in which it stays under 1 just above the plasmon, is looked for only where the plasmon lies under 5 eV.", "At 633 nm, by axis, ε is 5.8 + 18i across c and 2.8 + 9.7i along c. Depending on the polarisation, it reflects 47% across c and 37% along c, a contrast of 10 points.", "The absorption of a small sphere of it in water has no strong, clear peak between 0.5 and 5 eV, but rises to 48 μm² per μm³ by 5 eV. The sphere's plasmon needs ε₁ near −3.5 and a small ε₂.", "From 0.85 eV to 1.78 eV, ε₁ is negative for one polarisation and positive for another, and that is the widest of several such stretches. But to count as hyperbolic it has to be larger in size than ε₂ in both, and no such range is 0.05 eV wide. Within that stretch it comes nearest at 1.23 eV, where ε is 12 + 20i across c and −14 + 24i along c.", "The remaining notes are on the crystal's structure and ground state.", "Learned potentials relaxed some other structures of this formula and put them higher, and DFT didn't calculate them, so one may still be lower."]}, "run_times": {"this_property": ["r²SCAN single point with independent-particle optics (6 atoms, 784 k-points, 69 empty bands, spin-polarised): 38 min on 4 vCPUs (AMD EPYC)."]}}